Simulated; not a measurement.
{"property": "core-level binding energies and their shifts (XPS)", "surface": "bare Mo(110)", "species": "MoO2Cl2 (dichlorodioxomolybdenum), adsorbed whole. Its Mo is bonded to 2 Mo of the surface; 2 of its O are each bonded to 1 Mo of the surface; 2 of its Cl are each bonded to 2 Mo of the surface.", "structure_from": "r²SCAN+rVV10 in our DFT code relaxed it, after a search with a learned potential. It's the lowest structure found in which the adsorbate stays whole, but the search also met a lower product of a reaction. In that functional it lies at -4.91 eV from the clean slab and the free adsorbate.", "series": ["Core levels after adsorption of compounds of Mo on bare Mo(110), changing the ligands", "Core levels after adsorption of MoO2Cl2 on the close-packed faces of bare metals, changing the metal", "Core levels after adsorption of MoO2Cl2 on the metals, nitrides and oxides that meet in selective deposition, changing the surface"], "slab": "The slab was cut from the bulk crystal, with 4 atomic layers. The lowest 2 are held at the bulk's places. Here its cell has 65 Mo, 2 O and 2 Cl in all, on 1.12 nm², which makes 0.89 of the added species per nm².", "definition": "A binding energy is the energy that takes one electron out of that atom's core shell, with the other electrons relaxed and the nuclei held, as in the main line of an X-ray photoelectron spectrum (XPS). It counts from the Fermi level. For a shift from a gas, the clean face's work function is added. A shift is this line less the other, so that a positive one is a higher binding energy. Its initial-state part is the change in the depth of the shell's Kohn–Sham level without a hole, and its final-state part is the rest, which is negative where the hole is better screened. Satellites, multiplets and vibrations are left out.", "method": "Plane-wave PAW DFT in VASP 6.6.1, in r²SCAN, RPBE and PBEsol, all on that one structure, with a cutoff of 450 eV, real-space projectors, Gaussian smearing of 0.15 eV, a Γ-centred 3×3 mesh, and the Coulomb kernel cut off across the vacuum. The PAW files are Mo_sv, O and Cl_GW. Each energy is the difference of two self-consistent total energies, with and without the hole (ΔSCF). The hole is spherical and has no spin, and the rest of the core is frozen. The runs have no spin. The electron goes to the Fermi level. Our own classical correction, for a charge and its mirror image with the calculated dipole, takes out the repulsion of the hole's periodic images. Charges are Bader's, from critic2, and count the hole's own. They're only a rough guide to a shift, since a hole makes its atom's basin swell, and the border between two atoms of one element moves easily. So a species' gain of Bader electrons overstates what the hole draws from the slab, most of all where its atom is bonded to the surface. A bond here is a distance within about 0.4 Å of the sum of two covalent radii.", "scale": "The calculation gives only differences, so each functional is made to match one measured line of each element, which no shift depends on: Mo 3d5/2 at 227.9 eV from the Fermi level in molybdenum (as given by the X-Ray Data Booklet); Cl 2p3/2 at 207.39 eV in HCl gas (as given by Beach, 1985); O 1s at 539.9 eV in H2O gas (as given by Ozaki et al., 2016).", "known_errors": "Our lab check was on faces of metals, clean and with atoms or small molecules. r²SCAN missed 19 measured shifts of the substrate's own top atoms by 0.07 eV on average, or 20% of their mean size (RPBE by 0.06 eV and PBEsol by 0.06 eV), and by 0.1 at most, and had the right sign in 15 of the 15 of 0.2 eV or more. It missed 34 binding energies by 0.20 eV on average, or 0.05% (RPBE by 0.26 eV and PBEsol by 0.27 eV), and by 0.7 at most. In a change of those from one species or surface to another it missed by 0.29 eV, or 23% of the changes' mean size. That met our own marks. It had no case like this one, with such a species on this sort of substrate, so these values' errors may be larger. A transition metal's own line in a compound is less sure: r²SCAN missed 6 measured shifts of Ti, Cr, Fe and Co between gases by 0.45 eV on average, or 18% (HSE06 by 0.30 eV). On the molecules by which we chose the PAW files, r²SCAN's shifts differed on average from those of all-electron PySCF, whose whole core relaxes, by 0.17 eV for Mo (3%; 4 molecules; 0.04 eV in the final-state part alone), 0.09 eV for Cl (3%; 7 molecules; 0.03 eV in the final-state part alone) and 0.03 eV for O (2%; 8 molecules; 0.05 eV in the final-state part alone). In tests on Al, Cu or Ru, a line moved by 0.02 eV on average and 0.07 at most with the holes twice as far apart, at the same coverage (6 holes, in PBEsol); by 0.01 eV on average and 0.02 at most with a finer k-mesh (6 holes, in PBEsol); by 0.04 eV on average and 0.14 at most with a cutoff of 600 eV and exact projectors (6 holes, in r²SCAN). At the top of a tall species the holes' distance moved one by 0.11 eV. No thicker slab of a metal was tested. No shift of a surface species from a free molecule was checked against measurements, and such a one also has the error of the face's vacuum level. The lines are for this coverage, and include the field of the species in the other cells. In three PBEsol tests outside metals, a quarter of the coverage moved a line by 0.14 to 0.37 eV, or 14 to 27% of the species' change to the vacuum level. A line also depends on its structure: bonds 0.02 Å shorter moved one molecule's Hf 4f by 0.22 eV.", "doubts_on_the_structure": ["It counts as whole, but has 2 Mo–O bonds stretched by over 18%, and so has gone part of the way to a reaction."], "substrate": {"about": "Its own lines are of a hole in a supercell of 64 atoms of the bulk crystal, at the slab's calculated lattice. The scales' crystals have lattices of their own, so even a pure metal's line can differ a little from the one that sets its scale.", "binding_energy_eV": {"Mo 3d5/2": {"r²SCAN": 227.9, "RPBE": 227.9, "PBEsol": 227.9}}, "clean_face's_work_function_eV": {"r²SCAN": 4.63, "RPBE": 4.45, "PBEsol": 4.74}, "work_function_with_the_species_in_r²SCAN_eV": 4.62}, "lines": [{"line": "Mo 3d5/2", "atom": "Mo1", "which_is": "Mo in MoO2Cl2, bonded to 2 O and 2 Cl, and to 2 Mo of the surface", "atoms_like_it_with_itself": 1, "bond_lengths_ang": {"O": [2.0, 2.0], "Cl": [2.54, 2.54], "surface Mo": [2.49, 2.49]}, "height_over_the_clean_face's_outermost_heavy_atom_ang": 2.0, "binding_energy_eV": {"r²SCAN": 228.24, "RPBE": 228.21, "PBEsol": 228.22}, "shifts": [{"from": "the substrate's own line", "eV": {"r²SCAN": 0.34, "RPBE": 0.31, "PBEsol": 0.32}, "initial-state_part_in_r²SCAN_eV": 0.65, "final-state_part_in_r²SCAN_eV": -0.31}, {"from": "free MoO2Cl2's Mo bonded to 2 O and 2 Cl", "eV": {"r²SCAN": -6.74, "RPBE": -6.5, "PBEsol": -6.18}, "initial-state_part_in_r²SCAN_eV": -2.57, "final-state_part_in_r²SCAN_eV": -4.17}], "in_r²SCAN": {"bader_charge_without_and_with_the_hole_e": [1.19, 0.82], "species'_gain_of_bader_electrons_with_the_hole": 1.21, "correction_for_the_hole's_images_already_included_eV": 0.0}}, {"line": "Cl 2p3/2", "atom": "Cl2", "which_is": "Cl in MoO2Cl2, bonded to Mo, and to 2 Mo of the surface", "atoms_like_it_with_itself": 2, "bond_lengths_ang": {"Mo": [2.54], "surface Mo": [2.55, 2.72]}, "height_over_the_clean_face's_outermost_heavy_atom_ang": 2.2, "binding_energy_eV": {"r²SCAN": 199.25, "RPBE": 199.28, "PBEsol": 199.31}, "shifts": [{"from": "free MoO2Cl2's Cl bonded to Mo", "eV": {"r²SCAN": -2.66, "RPBE": -2.7, "PBEsol": -2.52}, "initial-state_part_in_r²SCAN_eV": 0.12, "final-state_part_in_r²SCAN_eV": -2.78}], "in_r²SCAN": {"bader_charge_without_and_with_the_hole_e": [-0.62, -0.08], "species'_gain_of_bader_electrons_with_the_hole": 0.6, "correction_for_the_hole's_images_already_included_eV": -0.01}}, {"line": "O 1s", "atom": "O3", "which_is": "O in MoO2Cl2, bonded to Mo, and to Mo of the surface", "atoms_like_it_with_itself": 2, "bond_lengths_ang": {"Mo": [2.0], "surface Mo": [1.86]}, "height_over_the_clean_face's_outermost_heavy_atom_ang": 2.2, "binding_energy_eV": {"r²SCAN": 529.75, "RPBE": 529.82, "PBEsol": 530.01}, "shifts": [{"from": "free MoO2Cl2's O bonded to Mo", "eV": {"r²SCAN": -4.01, "RPBE": -3.99, "PBEsol": -3.72}, "initial-state_part_in_r²SCAN_eV": -0.93, "final-state_part_in_r²SCAN_eV": -3.08}], "in_r²SCAN": {"bader_charge_without_and_with_the_hole_e": [-1.03, -0.72], "species'_gain_of_bader_electrons_with_the_hole": 0.82, "correction_for_the_hole's_images_already_included_eV": 0.0}}, {"line": "Mo 3d5/2", "atom": "Mo4", "which_is": "surface Mo bonded to 10 Mo, and to Mo and Cl of the species", "atoms_like_it_with_itself": 2, "bond_lengths_ang": {"Mo": "2.62 to 3.17", "species Mo": [2.49], "species Cl": [2.55]}, "height_over_the_clean_face's_outermost_heavy_atom_ang": -0.1, "binding_energy_eV": {"r²SCAN": 227.62, "RPBE": 227.63, "PBEsol": 227.63}, "shifts": [{"from": "the substrate's own line", "eV": {"r²SCAN": -0.28, "RPBE": -0.27, "PBEsol": -0.27}, "initial-state_part_in_r²SCAN_eV": -0.26, "final-state_part_in_r²SCAN_eV": -0.02}], "in_r²SCAN": {"bader_charge_without_and_with_the_hole_e": [0.16, -0.3], "correction_for_the_hole's_images_already_included_eV": 0.0}}, {"line": "Mo 3d5/2", "atom": "Mo5", "which_is": "surface Mo bonded to 10 Mo, and to Cl of the species", "atoms_like_it_with_itself": 2, "bond_lengths_ang": {"Mo": "2.65 to 3.19", "species Cl": [2.71]}, "height_over_the_clean_face's_outermost_heavy_atom_ang": 0.0, "binding_energy_eV": {"r²SCAN": 227.74, "RPBE": 227.73, "PBEsol": 227.74}, "shifts": [{"from": "the substrate's own line", "eV": {"r²SCAN": -0.16, "RPBE": -0.17, "PBEsol": -0.16}, "initial-state_part_in_r²SCAN_eV": -0.02, "final-state_part_in_r²SCAN_eV": -0.14}], "in_r²SCAN": {"bader_charge_without_and_with_the_hole_e": [0.06, -0.36], "correction_for_the_hole's_images_already_included_eV": 0.0}}, {"line": "Mo 3d5/2", "atom": "Mo6", "which_is": "surface Mo bonded to 10 Mo, and to O of the species", "atoms_like_it_with_itself": 2, "bond_lengths_ang": {"Mo": "2.72 to 3.38", "species O": [1.86]}, "height_over_the_clean_face's_outermost_heavy_atom_ang": 0.4, "binding_energy_eV": {"r²SCAN": 228.31, "RPBE": 228.24, "PBEsol": 228.24}, "shifts": [{"from": "the substrate's own line", "eV": {"r²SCAN": 0.41, "RPBE": 0.35, "PBEsol": 0.35}, "initial-state_part_in_r²SCAN_eV": 0.52, "final-state_part_in_r²SCAN_eV": -0.11}], "in_r²SCAN": {"bader_charge_without_and_with_the_hole_e": [0.57, 0.12], "correction_for_the_hole's_images_already_included_eV": 0.0}}], "agreement_of_the_functionals": {"shifts_whose_sign_they_agree_on": 7, "shifts_whose_sign_they_disagree_on": 0, "their_mean_span": "0.17 eV, or 8% of the shifts' mean size"}, "clean_face's_top_atoms'_binding_energies_in_r²SCAN_eV": ["Mo bonded to 10 Mo, 0.0 Å deep: 227.71", "Mo bonded to 14 Mo, 2.1 Å deep: 228.03"], "structure": {"about": "In Å, with z along the outward normal. The atoms with lines are numbered, and the rest of the species and the slab's nearest atoms follow.", "cell_ang": [[10.891, 0.0, 0.0], [-3.63, 10.268, 0.0], [0.0, 0.0, 19.0]], "atoms": ["Mo1 0.00 0.00 0.00", "Cl2 1.13 -2.27 0.23", "O3 1.77 0.92 0.18", "Mo4 -0.48 1.32 -2.05", "Mo5 -1.41 3.87 -1.95", "Mo6 -2.25 -1.27 -1.57", "O -1.77 -0.92 0.18", "Cl -1.13 2.27 0.23", "Mo 2.26 1.26 -1.57", "Mo 0.48 -1.32 -2.05", "Mo 0.49 2.57 -4.14", "Mo -1.36 -0.03 -4.14", "Mo 1.41 -3.87 -1.95", "Mo -2.28 2.58 -4.13", "Mo -0.46 5.15 -4.13", "Mo -4.11 3.84 -1.99", "Mo -4.94 -1.30 -1.99", "Mo -3.23 1.30 -2.02", "Mo -1.39 -3.85 -2.04", "Mo 1.39 3.85 -2.05", "Mo -3.19 -2.58 -4.15", "Mo -3.17 5.12 -4.13", "Mo 1.36 0.03 -4.14", "Mo -4.08 -3.81 -1.99", "Mo 0.48 6.43 -1.99", "Mo -0.40 8.96 -2.02", "Mo -4.06 -0.02 -4.09", "Mo -0.49 -2.57 -4.14"]}, "run_times": ["the ground state of a slab in VASP, in PBEsol and then RPBE and then r²SCAN (69 atoms): 2,427 s on 16 vCPUs (AMD EPYC).", "a core hole of a slab in VASP, in PBEsol and then RPBE and then r²SCAN, 6 runs (69 atoms): 2,028 to 3,401 s each on 16 vCPUs (AMD EPYC, Intel Xeon)."]}